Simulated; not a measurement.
{"formula": "BaZn2(AsO4)2", "space_group": "P2_1/c", "property": "point defect", "of": {"defect": "As vacancy", "site": ["As", "4e", 0.0598, 0.0861, 0.7431]}, "method": {"name": "r²SCAN supercell at one k-point, searched from several starting structures in PBEsol, corrected for its size, and set against HSE06's band edges", "program": "VASP 6.6.1, with our DFT code for the band edges and the permittivity, and pydefect 0.10.1 for the correction", "known_error": "This sort of defect wasn't checked systematically, but donors' levels deeper than 0.1 eV were 0.4 eV from measured ones on average, and anion vacancies' 0.6 eV, and localised holes were up to 0.8 eV too deep; formation energies were 0.5 eV off for Schottky and Frenkel pairs, nearly all in halides, and a like calculation of neutral oxygen vacancies was 0.8 eV off."}, "notes": ["Charges from +3 to −5 were calculated, in a supercell of 104 atoms whose images lie 12.7 Å apart. There, at one mean-value k-point, away from Γ, VASP relaxed 71 defect structures with PBEsol, and then, with r²SCAN, the best at each charge that the defect held. A relaxation stops, often at its first step in the second functional, once it is predicted to gain under 4 meV more in the first or 8 meV in the second, and that gain is counted. One that runs out of steps may have up to 50 meV left. The size correction (after Kumagai and Oba) uses a static permittivity of 7.2 to 7.5 by axis.", "O₂ is taken as no richer than at 1000 K and 1 bar, and all else is at 0 K.", "The remaining notes are on the crystal's structure and ground state.", "The gap in r²SCAN is typically 20 to 30% too narrow, by our tests."], "caution": "Some of these results are doubtful; see the notes after them.", "structure": {"cell": {"a": 8.831, "b": 10.027, "c": 9.405, "beta": 91.41}, "sites": [["Ba", "4e", 0.2491, 0.0855, 0.1097], ["Zn", "4e", 0.0804, 0.6857, 0.0568], ["Zn", "4e", 0.4291, 0.0758, 0.7194], ["As", "4e", 0.0598, 0.0861, 0.7431], ["As", "4e", 0.4476, 0.7007, 0.067], ["O", "4e", 0.0093, 0.0638, 0.3076], ["O", "4e", 0.06, 0.1958, 0.6081], ["O", "4e", 0.0547, 0.6308, 0.6226], ["O", "4e", 0.2364, 0.08, 0.8174], ["O", "4e", 0.282, 0.6424, 0.0018], ["O", "4e", 0.4195, 0.1942, 0.5594], ["O", "4e", 0.4383, 0.6381, 0.6206], ["O", "4e", 0.4903, 0.1032, 0.2959]], "relaxed_in": "r²SCAN", "starting_structure": "a measured one from the Crystallography Open Database"}, "values": {"host_band_gap_eV": 5.2, "stable_charges": [3, 2, 1, 0, -1, -2, -3], "transition_levels": [{"charges": "+3/+2", "above_valence_band_eV": 0.04, "below_conduction_band_eV": 5.15}, {"charges": "+2/+1", "above_valence_band_eV": 1.76, "below_conduction_band_eV": 3.44}, {"charges": "+1/0", "above_valence_band_eV": 2.43, "below_conduction_band_eV": 2.76}, {"charges": "0/-1", "above_valence_band_eV": 2.91, "below_conduction_band_eV": 2.29}, {"charges": "-1/-2", "above_valence_band_eV": null, "below_conduction_band_eV": null}, {"charges": "-2/-3", "above_valence_band_eV": 3.99, "below_conduction_band_eV": 1.21, "kind": "hole localised at the defect"}], "formation_energy_with_fermi_level_at_valence_band_top_eV": {"+3": 2.06, "+2": 2.1, "+1": 3.86, "0": 6.29, "-1": 9.2, "-2": 12.52, "-3": 16.51, "-4": 22.13, "-5": 27.27}, "formation_energy_with_fermi_level_in_mid_gap_eV": 6.29, "growth_for_these_energies": {"favours_the_defect": "most", "chemical_potentials_from_elements_at_0_K_eV": {"As": -2.55}, "in_equilibrium_with": ["O₂ gas at 1000 K and 1 bar", "solid ZnO from the Materials Project", "solid Ba₃(AsO₄)₂ from the Materials Project"]}, "opposite_growth": {"chemical_potentials_from_elements_at_0_K_eV": {"As": -0.39}, "in_equilibrium_with": ["solid Ba₃(AsO₄)₂ from the Materials Project", "solid Zn₃As₂O₆ from the Materials Project", "solid ZnAs₂O₄ from the Materials Project"], "adds_to_formation_energy_eV": 2.16}, "unpaired_electrons": {"+3": 0, "+2": 1, "+1": 0, "0": 1, "-1": 0, "-2": 1, "-3": 0}, "capture_of_a_carrier": {"charge_before": 1, "captures": "electron", "zero_phonon_line_eV": 2.76, "relaxation_energy_eV": 1.77, "mean_phonon_energy_meV": null, "huang_rhys_factor": null, "classical_barrier_to_nonradiative_capture_eV": null, "emission_peak_if_radiative_eV": 0.99, "emission_width_at_300_K_eV": 0.84}}, "ground_state": {"method": "r²SCAN", "program": "our DFT code", "energy_above_hull_meV_per_atom": 0, "magnetic_order": "none"}, "notes_on_the_results": {"notes": ["Aligned by the mean electrostatic potential, HSE06's valence-band top lies 0.90 eV below r²SCAN's, and its conduction-band bottom 0.44 eV above r²SCAN's, whose gap is 3.86 eV with the supercell's settings. Unless it is said below, a deep level stays put while those edges move, so its depth changes by that edge's shift.", "The level (−1/−2) isn't settled, since if the localised hole comes out too deep, it comes out too near the valence band. The crossing (−1/−3) doesn't depend on that, and lies 3.66 eV above the valence-band top. At the level (−2/−3) the hole is localised on and around one O (one with 2 Ba and 1 Zn neighbours). Its energy is taken from the orbital that it empties, in the distorted cell with that orbital filled, since r²SCAN would spread it out, and moves with the valence-band top from r²SCAN to HSE06.", "At a charge of −3, one Zn atom nearby moves 2.0 Å towards the site, and then has 5 O at 1.96 to 2.39 Å, and two O have formed a bond of 1.49 Å. At a charge of −1, one O atom nearby moves 1.9 Å, into the empty site, and then has 2 O at 1.45 to 1.51 Å, while 2 other O atoms move 1.0 Å. At a charge of 0, with one unpaired electron and 79% of the atoms' spin on two O, one O atom nearby moves 1.6 Å, into the empty site, and then has 2 O at 1.40 to 1.45 Å, while one other O atom moves 0.9 Å. At a charge of +1, one O atom nearby moves 1.8 Å, into the empty site, and then has 1 O at 1.36 Å, while one other O atom moves 1.6 Å, and 4 atoms have between them formed 2 O–O bonds of 1.36 Å. At a charge of +2, with one unpaired electron and 86% of the atoms' spin on three O, one O atom nearby moves 1.8 Å, into the empty site, and then has 1 O at 1.31 Å, while one other O atom moves 1.5 Å towards the site, and 4 atoms have between them formed 2 O–O bonds of 1.30 Å. At a charge of −2 the defect has the localised hole. 50% of its orbital is on one O, with 42% on another O nearby. The first O's bond to Zn, of 2.04 Å, lengthens by 0.18 Å, and its 2 bonds to Ba, of 2.64 to 3.01 Å, lengthen by between 0.13 and 0.45 Å. The O moves 0.25 Å relative to those neighbours.", "At a charge of −5 it or the atoms near it can rearrange, but the best such structure that was found misses being stable by 0.37 eV where it comes nearest: one O atom nearby moves 1.5 Å away from the site, and then has 1 As at 1.81 Å, 1 Zn at 1.92 Å and 1 Ba at 2.66 Å, while 2 other O atoms move 0.9 to 1.4 Å away from the site.", "At a charge of +1 the defect can capture an electron from the conduction-band bottom, which frees 2.76 eV. The atoms then rearrange, by 13.8 amu^½ Å in mass-weighted distance, and give 1.77 eV to phonons, so the emission peaks at 0.99 eV. Of that relaxation, 0.35 eV is the correction for the cell's size, mostly for the ions' polarisation beyond it. The motion and its forces are only those within the cell. An atom moves by 1.5 Å or more, so that distance is too long if a like site lies nearer. By the forces that set off that motion, the phonons' mean energy is 58 meV, and so the Huang–Rhys factor is 31. That makes the band 0.75 eV wide at half its height in the cold, and 0.84 eV at 300 K. The two states' parabolas cross 0.14 eV up, which is the classical barrier to capture without light. Any error in HSE06's gap passes into these energies. One pair of parabolas doesn't describe so long a move, so the phonons' energy, the Huang–Rhys factor and the barrier can't be trusted. The electron is taken from its band's edge, though by this method it first traps itself in this crystal, by 0.52 eV, which would lower the zero-phonon line by as much. In our tests in GaN, this method's emission peaks were 0.15 to 0.9 eV too low.", "At a charge of +3 and −1 at least one starting structure didn't settle, or rearranged the whole cell, and is left out. It didn't settle on every site, so a lower one may have been missed. At a charge of −3 or above, the vacancy's holes can bond the anions around it in many ways. So further starting structures brought those anions together, or moved one towards the empty site. The most promising new structures, if any, were also relaxed in r²SCAN, and count where it finds them clearly lower. A still lower one isn't ruled out. That near the valence-band top, and at so high a charge, (+3/+2) may not lie in the gap at all, given the error of the correction for the cell's size.", "By this method a hole also traps itself in the perfect crystal, by 0.83 eV, so no more than the rest of its depth binds it to the defect.", "These numbers aren't settled, and are only for information. Counted from the valence-band top, the runs put the level (−1/−2) at 3.32 eV.", "The size correction reaches 5.2 eV, so the energy at a charge of −3, −4 and −5 is less sure. The level (+3/+2) lies inside r²SCAN's own valence band, and would leave the gap if it moved with that edge to HSE06's. By this method, the last hole at a charge of +3 is bound hardly more deeply, if at all, than one that traps itself in the perfect crystal, which gains 0.83 eV with its self-interaction avoided. So it may belong or pass to the host, and that charge may not be stable. Its structure at a charge of +3 isn't described here, and may differ by bonds that are broken or made. Only the nearest neighbours are listed, so longer bonds may be left out. HSE06 often makes so wide a gap too narrow, by a few tenths of an eV or, in the widest, by over 2 eV, so levels may lie further from one edge or both than is given, and one just inside the true gap may be missed. The edges' error also passes into the formation energies of charged states, and of those with a shallow or localised carrier."]}, "run_times": {"this_property": ["Our DFT code, r²SCAN single point (52 atoms, 16 k-points): 13 s on 16 vCPUs (AMD EPYC).", "Our DFT code, HSE06 single point (52 atoms, 8 k-points): 4.2 min on 32 vCPUs (AMD EPYC).", "Our DFT code, r²SCAN single point with band energies (52 atoms, 24 k-points, bands at 4 k-points): 19 s on 16 vCPUs (AMD EPYC).", "Our DFT code, r²SCAN DFPT Γ-point phonons, permittivity and Born charges with their ground state (52 atoms, 16 k-points, further k-points of its own for the field's response): 4.8 min on 16 vCPUs (AMD EPYC).", "pydefect, finite-size charge corrections, 86 runs: 1 to 6 s each on 4 vCPUs, summing to 3.3 min.", "Its runs, timed or not, include those on the perfect crystal, and any on an element, but not those behind its hull of competing phases."]}}